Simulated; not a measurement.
{"formula": "W3CoB4", "space_group": "Pmm2", "property": "electric field gradients and quadrupole couplings", "method": {"name": "r²SCAN", "program": "dft", "known_error": "In our tests on 74 crystals, 83 quadrupole couplings of various elements lay typically 10% from the measured ones, and within 25% four times in five, though small ones can be far off."}, "notes": ["The gradients are for atoms at rest. Vzz is the tensor's principal value of largest size. A coupling is the size of eQVzz/h, for the isotope's tabulated quadrupole moment Q (Stone, IAEA, INDC(NDS)-0833, 2021). A site's number counts its element's sites in the structure's order.", "Spin–orbit coupling is left out, which can move the gradients at and beside W. In our tests it moved some heavy elements' by next to nothing, and Bi's in Bi₂Se₃ by over half.", "We haven't compared a gradient at W1, W2 and W3 with measurement, so the known error doesn't cover it.", "The remaining notes are on the crystal's structure and ground state.", "r²SCAN puts the magnetic metals Cr, Fe and Co too low in energy beside many of their compounds, so one that has been made can seem unstable, most of all where that element is among its competing phases."], "caution": "Some of these results are doubtful; see the notes after them.", "values": {"sites": {"W1": {"Vzz_1e21_V_per_m2": -13.5, "asymmetry": 0.28}, "W2": {"Vzz_1e21_V_per_m2": 4.91, "asymmetry": 0.56}, "W3": {"Vzz_1e21_V_per_m2": -2.92, "asymmetry": 0.76}, "Co": {"Vzz_1e21_V_per_m2": 1.96, "asymmetry": 0.6, "isotope": "59Co", "quadrupole_coupling_size_MHz": 19.9, "highest_NQR_line_MHz": 4.1}, "B1": {"Vzz_1e21_V_per_m2": -0.52, "asymmetry": 0.08, "Vzz_axis": "along c", "isotope": "11B", "quadrupole_coupling_size_MHz": 0.515, "highest_NQR_line_MHz": 0.258}, "B2": {"Vzz_1e21_V_per_m2": -0.42, "asymmetry": 0.18, "Vzz_axis": "along b", "isotope": "11B", "quadrupole_coupling_size_MHz": 0.411, "highest_NQR_line_MHz": 0.207}, "B3": {"Vzz_1e21_V_per_m2": 0.39, "asymmetry": 0.66, "Vzz_axis": "along c", "isotope": "11B", "quadrupole_coupling_size_MHz": 0.386, "highest_NQR_line_MHz": 0.206}, "B4": {"Vzz_1e21_V_per_m2": 0.52, "asymmetry": 0.64, "Vzz_axis": "along c", "isotope": "11B", "quadrupole_coupling_size_MHz": 0.507, "highest_NQR_line_MHz": 0.27}}}, "structure": {"cell": {"a": 3.063, "b": 3.122, "c": 8.176}, "sites": [["W", "1a", 0, 0, 0], ["W", "1b", 0, 0.5, 0.4861], ["W", "1c", 0.5, 0, 0.6996], ["Co", "1d", 0.5, 0.5, 0.2189], ["B", "1a", 0, 0, 0.2717], ["B", "1b", 0, 0.5, 0.7915], ["B", "1c", 0.5, 0, 0.3919], ["B", "1d", 0.5, 0.5, 0.9225]], "relaxed_in": "r²SCAN", "starting_structure": "a guess, made by putting other elements into another crystal's structure, and relaxing or resizing it with learned potentials"}, "ground_state": {"method": "r²SCAN", "program": "dft", "energy_above_hull_meV_per_atom": 85, "magnetic_order": "none"}, "notes_on_the_results": {"notes": ["By Löwdin's projections, B1's p orbital along the axis of Vzz holds 0.96 electrons, and the two across it 0.88 each on average; B2's p orbital along the axis of Vzz holds 0.95 electrons, and the two across it 0.87 each on average; B4's p orbital along the axis of Vzz holds 0.88 electrons, and the two across it 0.90 each on average. These counts move charge from anions to cations, so they compare only between sites with like neighbours, and to about 0.03 electron. In our tests an imbalance of under 0.2 electron followed the gradient poorly.", "At W1, W2, W3 and Co, a coarser mesh of k-points may change the gradient by up to a quarter, or by 0.04 × 10²¹ V/m² where it is small."]}, "run_times": {"this_property": ["r²SCAN single point with electric field gradients, 2 runs (8 atoms): 12 s (2,400 k-points) and 37 s (4,788 k-points) on 16 vCPUs.", "r²SCAN single point (8 atoms, 1,170 k-points): 51 s on 4 vCPUs (Intel Xeon).", "Together these used 16 vCPU-minutes."]}}